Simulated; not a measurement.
{"fragment": "MoO((CH3)3CN)", "formula": "MoC4H9NO", "face": "Mo(321)", "about": "Part of a network of reactions for the thermal atomic layer deposition of Mo on itself. The slab was cut from the crystal at rev-vdW-DF2's lattice (a = 3.149 Å), and is 8.2 Å thick, with its lowest 45% of atoms held. It has narrow (110) terraces, between close-packed steps. In rev-vdW-DF2's tests of this slab with Cl, CO and an adatom, a finer k-mesh than the energies' moved an energy of adsorption by up to 0.02 eV (0.9%), a wider cell (where the site was the same) by 0.010 eV (0.5%), and more held layers by 0.007 eV (0.4%), where the percentages are of those energies' mean size.", "method": "Plane-wave PAW DFT. rev-vdW-DF2 made the structures and vibrations, from starts that learned potentials proposed, and r²SCAN+rVV10, optB88-vdW and RPBE are single points on those structures. optB88-vdW is close kin to rev-vdW-DF2, so their agreement shows little, and RPBE has no dispersion, so it binds large fragments too weakly. A star marks what is adsorbed. Each fragment is alone in its cell on a clean face, where a film that grows is crowded and rough. Energies are electronic, with no zero-point energy unless they say so. The slab is Mo66, with its lowest 30 atoms held, in a cell of 1.11 nm² by 27.5 Å, with a dipole correction. Its k-mesh is 2×2 shifted for structures and 3×3 for energies, which are extrapolated from a Gaussian smearing of 0.2 eV. Each energy had a search for lower electronic states. rev-vdW-DF2's also tested for a magnet, and the other methods have spin only where it found one. Free molecules and solids were relaxed in rev-vdW-DF2 too, in cells and meshes of their own, and each method has one cutoff for them and the slab. Atoms count as bonded within 1.22 times the sum of their covalent radii plus 0.1 Å, and hollows of different stacking aren't told apart. Wavenumbers are with the slab held still, so by the reduced mass the stretch of a bond to one of its atoms is too low, by up to about half where that atom is much the lighter.", "search": "The learned potential PET-MAD relaxed 112 starts, which were made by docking it at random sites. It then tried 96 changes to the lowest. Another learned potential relaxed 144 more starts. DFT relaxed 5 of the proposed structures.", "known_errors": ["Against 9 binding energies of H, O and small molecules on Ru, Rh and Ir, derived from measurements, the mean absolute error was 0.33 eV (29% of the mean size) in rev-vdW-DF2, 0.49 (43%) in r²SCAN+rVV10, 0.33 (29%) in optB88-vdW and 0.29 (25%) in RPBE. In rev-vdW-DF2, all of them were too strong. RPBE's error is mostly that of NH₃ and two alkanes, which it binds too weakly or not at all. In rev-vdW-DF2, 7 differences between them of over 0.2 eV (0.61 on average) were 25% off, and 100% had the right sign. So rev-vdW-DF2 missed our pass mark (0.2 eV and 25%, with differences under 50% off and 85% right in sign). Trends between faces are barely tested. No measured case had a halogen, a precursor or a large ligand, or was on Mo or a compound.", "In all 26 whole reactions that were checked against tabulated enthalpies (of metal halides, carbonyls and RuO₄), all four methods put the way from the gaseous precursor to the film too far uphill, by a mean 1.6 to 1.9 eV a molecule (47% to 57% of the mean size). Their spread doesn't show this error, and how it's shared among the steps is unknown.", "A random 75 early fragments were searched again, about three times as hard and from another seed. In rev-vdW-DF2 that found a state over 0.1 eV lower (3% of a mean formation energy) in 6 of them, by at most 0.8 eV. The larger ones among them had had about 50 to 65 starts on PET-MAD, where later ones have 112."], "first_starts_that_became_something_else_on_PET-MAD": {"Mo((CH3)3CN)* + O*": 1}, "formation_energy_eV": {"reaction": "Mo(solid) + 4 CH4(g) + NH3(g) + H2O(g) → MoO((CH3)3CN)* + 6 H2(g)", "rev-vdW-DF2": -0.7, "r²SCAN+rVV10": -0.62, "optB88-vdW": -0.85, "RPBE": 1.63, "range": "2.48 eV, 261% of their mean size (0.23 eV without RPBE)", "signs": "differ, but only by RPBE's"}, "in_rev-vdW-DF2": {"bonded": "Mo to 6 Mo; N to 3 Mo; O to 2 Mo", "bonds_to_the_slab_Å": {"Mo1–Mo(s)": [2.41, 2.69, 2.82, 2.91, 2.99, 3.03], "N15–Mo(s)": [2.17, 2.18, 2.54], "O16–Mo(s)": [2.05, 2.06]}, "own_bonds_Å": {"C2–C6": 1.53, "C6–C7": 1.54, "C6–C11": 1.53, "Mo1–N15": 2.07, "C6–N15": 1.51, "Mo1–O16": 2.01}, "bader_charge_e": -1.46, "bader_charges_e": {"Mo1": 0.64, "C2": 0.01, "C6": 0.33, "C7": -0.01, "C11": -0.01, "N15": -1.25, "O16": -1.12}, "work_function_eV": {"clean": 4.45, "with_it": 3.76}, "d_band_centre_of_the_bonded_atoms_when_clean_eV": -0.19, "largest_move_of_a_slab_atom_Å": 0.14, "wavenumbers_cm-1": "42 64 77 125 143 179 214 226 239 269 290 337 353 363 371 396 472 505 524 531 748 863 882 890 911 986 996 1135 1187 1196 1312 1343 1367 1378 1406 1417 1430 1437 1451 2788 2866 2873 2909 2960 2972 2975 3002 3006", "poses_and_their_eV_above_it_on_the_structures_mesh": [["Mo to 6 Mo; N to 3 Mo; O to 2 Mo", 0.0], ["Mo to 6 Mo; N to 2 Mo; O to 3 Mo", 0.0], ["Mo to 6 Mo; N to 1 Mo; O to 2 Mo", 0.33]], "structure_Å": "Mo1 0.00 0.00 0.75; C2 2.30 0.80 3.10; H3 2.40 0.96 4.19; H4 3.29 0.80 2.64; H5 1.86 -0.20 2.94; C6 1.41 1.89 2.48; C7 0.01 1.87 3.12; H8 -0.48 0.87 3.02; H9 0.07 2.07 4.20; H10 -0.64 2.62 2.65; C11 2.03 3.26 2.75; H12 1.39 4.08 2.37; H13 2.16 3.43 3.83; H14 3.06 3.35 2.32; N15 1.26 1.62 1.01; O16 -1.41 -1.25 1.45; Mo(s) -0.80 0.12 -1.52; Mo(s) 1.22 -1.77 -1.38; Mo(s) 2.22 0.59 -0.64; Mo(s) 0.16 2.57 -0.62; Mo(s) -2.84 -0.69 0.10; Mo(s) -0.76 -2.63 0.07; Mo(s) 3.14 2.99 -0.02"}, "run_times": ["a search for a fragment's poses with the learned potential PET-MAD (82 atoms): 692 s on 16 vCPUs (AMD EPYC).", "relaxations with a learned potential, and not DFT (82 atoms): 47 s on one shared H100.", "rev-vdW-DF2 relaxation of a slab, 6 runs (66 to 82 atoms): 29 to 1,452 s each on 16 vCPUs (AMD EPYC, Intel Xeon).", "rev-vdW-DF2 single point on a slab, with a search for lower electronic states, 4 runs (66 to 82 atoms): 27 to 516 s each on 16 vCPUs (AMD EPYC).", "r²SCAN+rVV10 single point on a slab, with a search for lower electronic states, 2 runs (66 to 82 atoms): 185 to 671 s each on 16 vCPUs (AMD EPYC, Intel Xeon).", "optB88-vdW single point on a slab, with a search for lower electronic states, 2 runs (66 to 82 atoms): 40 to 150 s each on 16 vCPUs (AMD EPYC, Intel Xeon).", "RPBE single point on a slab, with a search for lower electronic states, 2 runs (66 to 82 atoms): 35 to 57 s each on 16 vCPUs (AMD EPYC).", "rev-vdW-DF2 force constants of an adsorbate by finite differences in the DFT code, 3 runs (82 atoms): 490 to 1,956 s each on 16 vCPUs (AMD EPYC, Intel Xeon)."]}